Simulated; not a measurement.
{"formula": "RbSm2CuS4", "space_group": "Cmcm", "property": "refractive index and optical absorption", "method": {"name": "r²SCAN by independent particles, moved to HSE06's gap, without excitons, local fields, phonons or spin–orbit coupling", "program": "our DFT code"}, "notes": ["The 4f electrons of Sm are held in the core, so every transition from or to them is missing, and the real crystal can absorb light below these onsets.", "The onsets share the error of HSE06's gap. In our tests on 80 compounds of Cu or Ag, HSE06 missed the measured gap by 0.35 eV on average, and was usually too narrow.", "Coordinates of k are in the reciprocal axes of the conventional cell.", "The remaining notes are on the crystal's structure and ground state.", "Sm is calculated as trivalent, with its 4f electrons held in the core, so their moment and levels are left out. Its PAW file is pslibrary's, regenerated with an added f projector that was set by agreement with VASP.", "Sm's empty 4f level may really lie below the conduction band, and narrow the gap.", "r²SCAN puts Cu's and Ag's filled d levels too high, so such a compound's gap is typically 0.6 to 1.1 eV too narrow, and can close."], "caution": "Some of these results are doubtful; see the notes after them.", "structure": {"cell": {"a": 4.04, "b": 13.947, "c": 13.92}, "sites": [["Rb", "4c", 0, 0.1059, 0.25], ["Sm", "8f", 0, 0.3654, 0.0615], ["Cu", "4c", 0, 0.8346, 0.25], ["S", "4a", 0, 0, 0], ["S", "4c", 0, 0.4236, 0.25], ["S", "8f", 0, 0.2605, 0.6118]], "relaxed_in": "r²SCAN", "starting_structure": "a measured one from the Crystallography Open Database"}, "values": {"refractive_index_at_long_wavelengths": 2.37, "electronic_permittivity": 5.62, "refractive_index_at_589_nm": 2.54, "refractive_index_at_589_nm_by_polarisation": {"along a": 2.55, "along b": 2.44, "along c": 2.63}, "birefringence_at_long_wavelengths": 0.139, "birefringence_at_589_nm": 0.187, "abbe_number": null, "onset_of_direct_absorption_at_1_per_μm_eV": 3.13, "onset_above_band_gap_eV": 1.27, "onset_of_direct_absorption_at_10_per_μm_eV": 3.52, "direct_absorption_at_589_nm_per_μm": 0.69, "efficiency_of_an_ideal_solar_cell_0.5_μm_thick_by_direct_absorption_percent": 11.1}, "ground_state": {"method": "r²SCAN", "program": "our DFT code", "energy_above_hull_meV_per_atom": 0, "magnetic_order_without_4f_moments": "none"}, "notes_on_the_results": {"notes": ["Every transition is moved up by 0.75 eV, which makes the least direct gap 1.97 eV, as in HSE06. The band gap in HSE06 is 1.86 eV, and without phonons nothing is absorbed between the two.", "The transition across r²SCAN's least direct gap, at the zone-boundary point k = (0, 1, 0), is forbidden or nearly so: its Kane energy 2|p|²/m is under 0.01 eV. The first transition at that point whose mean Kane energy is 1 eV or more lies 1.81 eV higher.", "Direct absorption that is under 1 per μm, but can still matter in a thick piece, begins at the least direct gap of 1.97 eV.", "Some polarisation reaches 1 per μm at 2.05 eV, but from 2.53 to 3.07 eV none does, and only at 3.24 eV do they all. By axis, it is first reached at 3.22 eV along a, 2.05 eV along b and 3.24 eV along c. In between, the strongest absorption falls back to 0.47 per μm, at 3.02 eV.", "Up to 9 eV, the mean ε₂, smoothed, has peaks of 7.5 at 4.1 eV and 6.7 at 8.3 eV.", "Light of 589 nm lies above the direct gap, so the index there is the real part of a complex one, which we haven't tested and which can change fast with the wavelength. The mean index rises by 0.0974 from 656 to 486 nm, for an Abbe number of 15.8, which doesn't count, since the crystal absorbs at or near those wavelengths.", "Sunlight (AM1.5G) offers 18.0 mA/cm² above the band gap of 1.86 eV, of which a film 500 nm thick on a mirror, with no reflection at its front, absorbs 7.8 by direct transitions. With only the radiative loss of a perfect absorber with that gap, a film's efficiency would be 11.1%.", "A weaker band lies below the main absorption, and the onset at 1 per μm may be either's."], "on_the_method": {"known_error": "We have no test with 4f electrons held in the core, and in our tests on 54 other crystals with direct gaps over 1.2 eV, it missed the refractive index measured below the gap by 3% on average."}}, "run_times": {"this_property": ["Our DFT code, HSE06 single point with band energies (16 atoms, 40 k-points, bands at 2 k-points): 1.7 min on 32 vCPUs (AMD EPYC).", "Our DFT code, r²SCAN single point with independent-particle optics, 2 runs (16 atoms, 48 k-points): 31 s (1 k-point for the optics, 44 empty bands) and 8.6 min (92 empty bands) on 4 vCPUs (AMD EPYC).", "Together these used 90 vCPU-minutes."]}}